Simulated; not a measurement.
{"formula": "Nb5Rh4Pt", "space_group": "P4/mmm", "property": "plasma frequency and Fermi velocity", "method": {"name": "r²SCAN", "program": "The DFT code and BoltzTraP2 26.3.1", "known_error": "In our tests on 28 metals, its plasma frequencies missed the measured ones by 13% in the median and were mostly too high, most of all in the magnets Fe and FeSn, at 1.7 and 2.6 times the measured."}, "notes": ["BoltzTraP2 interpolated the bands from 867 irreducible k-points. The sums over the Fermi surface are at 300 K, without spin–orbit coupling. The plasma frequency is Drude's, unscreened. All electrons are taken to have one mean free path λ, which isn't calculated. Correlations that make electrons heavier are left out."], "values": {"plasma_frequency_eV": 6.63, "rms_fermi_velocity_1e5_m_per_s": 5.82, "resistivity_times_mean_free_path_1e-16_ohm_m2": 6.85, "lowest_plasma_frequency_eV": 6.0, "highest_plasma_frequency_eV": 6.92, "resistivity_times_mean_free_path_along_best_axis_1e-16_ohm_m2": 6.2, "resistivity_times_mean_free_path_along_worst_axis_1e-16_ohm_m2": 8.63}, "structure": {"cell": {"a": 2.838, "c": 19.538}, "sites": [["Nb", "1a", 0, 0, 0], ["Nb", "2g", 0, 0, 0.1978], ["Nb", "2g", 0, 0, 0.3952], ["Rh", "2h", 0.5, 0.5, 0.0986], ["Rh", "2h", 0.5, 0.5, 0.2969], ["Pt", "1d", 0.5, 0.5, 0.5]], "relaxed_in": "r²SCAN", "starting_structure": "a calculated one from the Alexandria database"}, "ground_state": {"method": "r²SCAN", "program": "dft", "energy_above_hull_meV_per_atom": 12, "magnetic_order": "none"}, "notes_on_the_results": {"notes": ["The plasma frequency is 6.92 eV in the ab plane and 6.00 along c, with a root mean square of 6.63. On their own k-mesh, these sums have 0.78 states per eV and atom at the Fermi level.", "The resistivity times λ is 6.20 × 10⁻¹⁶ Ω m² in the ab plane and 8.63 along c, with a harmonic mean of 6.85."]}, "run_times": {"this_property": ["r²SCAN single point with band energies (10 atoms, 288 k-points, bands at 70 k-points): 15 s on 4 vCPUs (AMD EPYC).", "r²SCAN single point with band energies, 6 runs (10 atoms, 288 k-points): from 9 s (bands at 155 k-points) to 21 s (bands at 867 k-points) on 16 vCPUs (AMD EPYC), summing to 97 s.", "BoltzTraP2, band interpolation and Boltzmann transport, 4 runs (10 atoms, 14 bands): from 12 s (70 irreducible k-points) to 17 s (867 irreducible k-points) on 4 vCPUs (AMD EPYC), summing to 55 s.", "Together these used 31 vCPU-minutes."]}}